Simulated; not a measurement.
{"formula": "ZnSe", "space_group": "R3m", "property": "infrared spectrum", "method": {"name": "r²SCAN, from the harmonic vibrations at Γ and the Born charges", "program": "dft", "known_error": "In our tests of r²SCAN on 200 measured infrared and Raman lines of 41 crystals, half of the frequencies were within 1.6% and nine in ten within 7%, soft ones worst, but no intensity was compared with a measurement."}, "notes": ["By symmetry, the optical modes are 5A1 + 5E, seen in both Raman and infrared spectra.", "Only a few kinds of bond are examined in naming a mode's motion, so it may also stretch others.", "The lines are at their harmonic, transverse frequencies. Stability away from Γ wasn't calculated. Intensities are areas, averaged over directions and for a mole of the formula as it's written. A relative one has the largest as 100. Brackets give the direction of the field that is absorbed. Only the main shares of the kinetic energy are given.", "The remaining notes are on the crystal's structure and ground state.", "The gap in r²SCAN is typically 20 to 30% too narrow, by our tests."], "values": {"infrared_active_lines": 10, "strongest_line_cm-1": 205, "its_intensity_km_per_mol": 162, "total_intensity_km_per_mol": 339, "highest_polar_longitudinal_frequency_cm-1": 249, "lines": [{"frequency_cm-1": 51, "symmetry": "E (⊥ c)", "relative_intensity": 0, "raman_active": true, "kinetic_energy": "Zn 50%, Se 50%"}, {"frequency_cm-1": 51, "symmetry": "E (⊥ c)", "relative_intensity": 0, "raman_active": true, "kinetic_energy": "Zn 50%, Se 50%"}, {"frequency_cm-1": 142, "symmetry": "A1 (∥ c)", "relative_intensity": 0, "raman_active": true, "kinetic_energy": "Zn 53%, Se 47%"}, {"frequency_cm-1": 143, "symmetry": "A1 (∥ c)", "relative_intensity": 0, "raman_active": true, "kinetic_energy": "Zn 53%, Se 47%"}, {"frequency_cm-1": 202, "symmetry": "E (⊥ c)", "relative_intensity": 0, "raman_active": true, "kinetic_energy": "Se 50%, Zn 50%", "motion": "stretches Zn–Se"}, {"frequency_cm-1": 203, "symmetry": "A1 (∥ c)", "relative_intensity": 73, "raman_active": true, "kinetic_energy": "Zn 55%, Se 45%", "motion": "stretches Zn–Se"}, {"frequency_cm-1": 204, "symmetry": "E (⊥ c)", "relative_intensity": 36, "raman_active": true, "kinetic_energy": "Zn 51%, Se 49%", "motion": "stretches Zn–Se"}, {"frequency_cm-1": 205, "symmetry": "E (⊥ c)", "relative_intensity": 100, "raman_active": true, "kinetic_energy": "Zn 53%, Se 47%", "motion": "stretches Zn–Se"}, {"frequency_cm-1": 227, "symmetry": "A1 (∥ c)", "relative_intensity": 0, "raman_active": true, "kinetic_energy": "Se 53%, Zn 47%", "motion": "stretches Zn–Se"}, {"frequency_cm-1": 228, "symmetry": "A1 (∥ c)", "relative_intensity": 0, "raman_active": true, "kinetic_energy": "Se 53%, Zn 47%", "motion": "stretches Zn–Se"}]}, "measured": ["Measured on ZnSe (F-43m): zone-centre LO phonon 31.7 meV.", "Measured on ZnSe (cubic, F-43m): zone-centre LO phonon 252 cm⁻¹ (bulk).", "Measured on ZnSe (F-43m): zone-centre LO phonon 253 cm⁻¹ (Raman scattering)."], "structure": {"cell": {"a": 4.002, "c": 29.531}, "sites": [["Zn", "3a", 0, 0, 0], ["Zn", "3a", 0, 0, 0.2224], ["Zn", "3a", 0, 0, 0.4446], ["Se", "3a", 0, 0, 0.0833], ["Se", "3a", 0, 0, 0.3054], ["Se", "3a", 0, 0, 0.5279]], "relaxed_in": "r²SCAN", "starting_structure": "a calculated one from the Alexandria database"}, "ground_state": {"method": "r²SCAN", "program": "dft", "energy_above_hull_meV_per_atom": 0, "magnetic_order": "none"}, "notes_on_the_results": {"notes": ["The Born charges, as means over directions and each element's atoms, are 2.04 for Zn and −2.04 for Se."]}, "run_times": {"this_property": ["r²SCAN DFPT Γ-point phonons, permittivity and Born charges with their ground state (6 atoms, 121 k-points, 392-point k-mesh for the density and further k-points of its own for the field's response): 23 s on 16 vCPUs (AMD EPYC)."]}}